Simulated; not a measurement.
{"formula": "ScFe6Si6", "space_group": "P6/mmm", "property": "altermagnetism and spin splitting", "method": {"name": "r²SCAN", "program": "dft", "known_error": "Its classing of a given order agreed with a second analysis for all 137 antiferromagnets in our tests, so it is as sure as the calculated order and structure."}, "notes": ["The remaining notes are on the crystal's structure and ground state.", "r²SCAN puts the magnetic metals Cr, Fe and Co too low in energy beside many of their compounds, so one that has been made can seem unstable, most of all where that element is among its competing phases.", "r²SCAN can give a metal moments that are too large, or that the real one lacks, and can choose the wrong order."], "values": {"is_altermagnet": false, "largest_spin_moment_within_a_sphere_μB": 2.24, "best_other_order_less_best_altermagnet_meV_per_magnetic_atom": -276}, "structure": {"cell": {"a": 4.897, "c": 7.835}, "sites": [["Sc", "1a", 0, 0, 0], ["Fe", "6i", 0.5, 0, 0.2497], ["Si", "2c", "1/3", "2/3", 0], ["Si", "2d", "1/3", "2/3", 0.5], ["Si", "2e", 0, 0, 0.3478]], "relaxed_in": "r²SCAN", "starting_structure": "a guess, made by putting other elements into another crystal's structure, and relaxing or resizing it with learned potentials"}, "ground_state": {"method": "r²SCAN", "program": "dft", "energy_above_hull_meV_per_atom": 5, "magnetic_order": "antiferromagnetic"}, "notes_on_the_results": {"notes": ["In the calculated order, spins are parallel out to 2.45 Å, and opposed in all of the Fe–Fe pairs at 3.92 Å and in none at 4.24 Å. The real crystal's pattern can be another.", "It isn't an altermagnet, since an inversion takes one spin's atoms to the other's, which makes the two spins' bands the same at every k-point. Of the orders that were searched, the best altermagnet lies 276 meV per Fe higher. That compares the best order of each sort on the structure and k-points of the search's rougher runs, and so leaves out what each gains by relaxing."]}}